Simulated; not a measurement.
{"formula": "La3Mg2Rh3", "space_group": "P6_3/mcm", "property": "magnetic ground state among collinear orders", "method": {"name": "r²SCAN", "program": "dft", "known_error": "On metals with no moment on V to Ni or in an f shell in our tests, it told rightly whether a magnet has a net moment or is an antiferromagnet in 4 of 7, gave moments to 7 of 18 that have no magnetic order, and made weak magnets' moments several times too large. Its competing phases and elements may have used any of our builds. Put on one zero, their energies agreed within 0.13 meV per atom in nine of ten, but about one magnetic run in fifty ended in another state."}, "notes": ["The moments are spins alone, and a site's is that within a sphere whose radius is about 0.4 of its atom's shortest bond."], "caution": "Some of these results are doubtful; see the notes after them.", "values": {"magnetic_order": "ferromagnetic", "kind_of_order_is_decided_in_this_method": false, "net_moment_μB_per_formula_unit": 0.62, "magnetisation_T": 0.04, "site_moments_μB": {"La": 0.04}, "spin_polarisation_at_fermi_level_percent": -3, "list_of_orders": [{"order": "parallel spins", "energy_meV_per_magnetic_atom": 0}, {"order": "no moments", "energy_meV_per_magnetic_atom": 3.4}]}, "structure": {"cell": {"a": 8.382, "c": 5.963}, "sites": [["La", "6g", 0.27, 0, 0.25], ["Mg", "4d", "1/3", "2/3", 0], ["Rh", "6g", 0.6035, 0, 0.25]], "relaxed_in": "r²SCAN", "starting_structure": "a calculated one from the Alexandria database"}, "ground_state": {"method": "r²SCAN", "program": "dft", "energy_above_hull_meV_per_atom": 69}, "notes_on_the_results": {"notes": ["By their coarse meshes of k-points, the list's energies can be several meV off.", "The polarisation is averaged over about 0.1 eV, and is negative since it favours the minority spin.", "The magnetic order is undecided, since a rougher run with opposed spins, which are slight within the atomic spheres, ended near or below parallel spins and wasn't followed up. The values are for the lowest of the other states. DFT often gives a metal weak moments that the real one lacks, so this one's may not be real.", "No state is clearly lower than this one, of those found from seven collinear starts. The list's distances and energies, per La or Rh atom, are from rougher runs with fewer k-points, on the structure relaxed from parallel spins. With the full k-points, and relaxed only where that promised a gain, the best other state lies 4.1 meV per La or Rh atom higher. One rougher run, whose opposed spins are slight within the atomic spheres, ended 1.4 meV per La or Rh atom below parallel spins, and isn't counted among the other states. So parallel spins may lead by less or not at all."]}}